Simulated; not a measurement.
{"formula": "Ba4US6", "space_group": "R-3c", "property": "refractive index and optical absorption", "method": {"name": "r²SCAN+rVV10 by independent particles, moved to HSE06's gap, without excitons, local fields, phonons or spin–orbit coupling", "program": "dft", "known_error": "We have no test on magnets, and in our tests on 54 other crystals with direct gaps over 1.2 eV, it missed the refractive index measured below the gap by 3% on average."}, "notes": ["Spin–orbit coupling, which is left out, splits a partly filled f shell, and may change the gap and this spectrum markedly.", "The onsets share the error of HSE06's gap. We have no test on such magnets, and in our tests on four magnetic dioxides of actinides HSE06 missed the measured gap by 0.3 eV on average.", "Coordinates of k are in the reciprocal axes of the conventional cell.", "The remaining notes are on the crystal's structure and ground state.", "A partly filled 5f shell has several states in r²SCAN, and a calculation can end in one that is up to 0.1 eV per atom above the lowest, with another gap and another ranking of the magnetic orders.", "The ground state's moments on uranium are the spins alone, without the orbital moments that spin–orbit coupling brings. The real moments on uranium, and their order, may be quite different, or they may vanish.", "r²SCAN puts the filled 5f levels of uranium too high and the empty ones too low, so the real gap may be much wider than r²SCAN's.", "With spin–orbit coupling a gap in r²SCAN+rVV10 is usually too narrow, so it needn't be nearer the real one than the gap without.", "r²SCAN+rVV10 can choose the wrong magnetic order, or give one to a crystal that really has none."], "caution": "Some of these results are doubtful; see the notes after them.", "structure": {"cell": {"a": 12.207, "c": 15.185}, "sites": [["Ba", "6a", 0, 0, 0.25], ["Ba", "18e", 0.3715, 0, 0.25], ["U", "6b", 0, 0, 0], ["S", "36f", 0.027, 0.1923, 0.3955]], "relaxed_in": "r²SCAN+rVV10", "starting_structure": "a guess, made by putting other elements into another crystal's structure, and relaxing or resizing it with learned potentials"}, "values": {"refractive_index_at_long_wavelengths": 2.15, "electronic_permittivity": 4.61, "refractive_index_at_589_nm": 2.23, "refractive_index_at_589_nm_by_polarisation": {"across c": 2.21, "along c": 2.26}, "birefringence_at_long_wavelengths": 0.042, "birefringence_at_589_nm": 0.058, "abbe_number": 17, "onset_of_direct_absorption_at_1_per_μm_eV": 2.81, "onset_above_band_gap_eV": 0.13, "onset_of_direct_absorption_at_10_per_μm_eV": 4.38, "direct_absorption_at_589_nm_per_μm": 0, "efficiency_of_an_ideal_solar_cell_0.5_μm_thick_by_direct_absorption_percent": 5.3}, "ground_state": {"method": "r²SCAN+rVV10", "program": "dft", "energy_above_hull_meV_per_atom": 0, "magnetic_order": "antiferromagnetic", "kind_of_order_is_decided_in_this_method": false}, "notes_on_the_results": {"notes": ["Every transition is moved up by 1.84 eV, which makes the least direct gap 2.78 eV, as in HSE06. The band gap in HSE06 is 2.68 eV, and without phonons nothing is absorbed between the two.", "The transition across r²SCAN+rVV10's least direct gap, at a point near k = (0.05, 0.1, 1.17), is forbidden or nearly so: its Kane energy 2|p|²/m is under 0.01 eV. The first transition at that point whose mean Kane energy is 1 eV or more lies 2.74 eV higher.", "Some polarisation reaches 1 per μm at 2.80 eV, and at 3.01 eV all of them do, a spread of 0.21 eV. By axis, it is first reached at 2.80 eV across c and 3.01 eV along c. In between, the strongest absorption falls back to 0.91 per μm, at 2.98 eV.", "Up to 10 eV, the mean ε₂, smoothed by 0.1 eV, has peaks of 0.88 at 3.5 eV and 7.2 at 8.5 eV.", "Sunlight (AM1.5G) offers 4.2 mA/cm² above the band gap of 2.68 eV, of which a film 500 nm thick on a mirror, with no reflection at its front, absorbs 2.5 by direct transitions. With only the radiative loss of a perfect absorber with that gap, a film's efficiency would be 5.3%. That is as uncertain as the absorption near the edge.", "The shift exceeds the gap that it corrects, so the strength of the absorption near the edge is uncertain. Where that absorption is strong, the index is uncertain too, even at long wavelengths. In a magnet one shift for all transitions is crude, and those within an ion's own shell, which colour many such crystals, are missing. With uranium, spin–orbit coupling could lower the edge by anything from almost nothing to about 1.2 eV, and no value from this spectrum is corrected for that. If p, d or f levels of uranium form a band edge, spin–orbit coupling mixes them, which can brighten a weak or forbidden transition, though not one that parity forbids, and can shrink the spread between polarisations. r²SCAN+rVV10 misplaces the f levels of uranium, so the transitions from or to them are unreliable.", "The remaining notes are on the crystal's structure and ground state.", "The magnetic order is undecided, since the lowest states are too close to rank with confidence. The spins lie 7.5 Å or more apart and hardly couple, so they would be paramagnetic at all but the lowest temperatures.", "The gap depends on the order: in r²SCAN+rVV10 and on the same k-points, another state, with a net moment of 2.0 μB per formula unit, has a gap that is 0.11 eV narrower."]}, "run_times": {"this_property": ["HSE06 single point with band energies, 2 runs (22 atoms, 3×3×3 k-mesh, bands at 4 k-points, spin-polarised): 13 to 16 min each on 32 vCPUs (Intel Xeon).", "PBEsol+U single point, 2 runs (22 atoms, 4 k-points, spin-polarised): 30 s to 6.0 min each on 4 vCPUs (Intel Xeon).", "PBEsol+U search for the lowest filling of the orbitals (22 atoms, 4 k-points, spin-polarised, light settings): 7.3 min on 4 vCPUs (Intel Xeon).", "r²SCAN+rVV10 single point with independent-particle optics, 2 runs (22 atoms, 54 k-points, spin-polarised): 6.5 min (1 k-point for the optics, 99 empty bands) and 94 min (179 empty bands, k·p interpolation between the k-points) on 16 vCPUs (Intel Xeon).", "Together these used 43 vCPU-hours."]}}